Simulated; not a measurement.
{"material": "amorphous SiO₂/largely crystalline HfO₂ with an oxide layer of 75% Na and 25% Ta", "family": "dipole layers between amorphous silica and largely crystalline hafnia", "design": {"dopant": "Na", "codopant": "Ta", "share": 25}, "added_cations_1e14_per_cm2": {"Na": 5.44, "Ta": 1.81}, "method": "Learned potentials made this structure. NEP89 quenched the two films, and PET-MAD relaxed them, and then, with every mass set to 25 u, melted the middle of the stack at 5000 K, held it at 3200 K for 4.5 ps, cooled it to 1400 K in 9 ps and then to 100 K, and relaxed it. r²SCAN at 500 eV (PAW, Γ point, dipole correction) then relaxed it for up to 12 steps, towards 0.12 eV/Å. Atoms tagged 0 stayed where the potentials put them, and those tagged 2 moved as one body. The undoped stacks' and crystalline oxides' values were calculated beforehand in the DFT code, with the same PAW files. A threshold shift is the vacuum step of a blank, which is the same stack with a layer of HfO₂, less this stack's.", "check_against_measurements": "This method missed its check: for six elements, differences between mean shifts were 0.32 V off, where 0.25 was allowed and predicting no change gives 0.44. That supports a large change's direction, and not its size. The other quantities are unchecked. No measured shift was compared for Na.", "limits": "There is no silicon channel, gate metal or fixed charge, and the layer was put at the interface by hand. The potentials have no explicit long-range electrostatics. PET-MAD's energies favour large dipoles more than r²SCAN's do, so it probably exaggerates differences between layers. The slab's free faces can set its gap. The melt's height is fixed by an assumed volume for each oxide, which the added thickness mostly repeats.", "note": "This is one small glass. Its step scatters from glass to glass by 0.6 to 1.2 V, depending on the layer, so only the mean of many is a prediction. A state's shares are as the DFT code divides it among the atoms, and another division would give other shares.", "zero_of_the_shifts": "The blank only adds HfO₂ to HfO₂, which should shift nothing, yet its vacuum step lies 0.26 ± 0.05 V from that of the stack with no layer, for an unknown cause. So the zero of these shifts is unsure by about that much, and those from the blank were mostly more negative than the measured ones.", "threshold_shift_of_all_cells_V": {"mean": -1.334, "standard_error": 0.088, "cells": 127, "mean_from_the_stack_with_no_layer": -1.066}, "r2SCAN": {"vacuum_step_hafnia_less_silica_eV": -0.907, "slab_gap_eV": 4.133, "highest_filled_state_shares": {"O": 0.96, "Si": 0.0, "Hf": 0.02, "Na": 0.01, "Ta": 0.01}, "lowest_empty_state_shares": {"O": 0.43, "Si": 0.0, "Hf": 0.56, "Na": 0.0, "Ta": 0.0}, "threshold_shift_V": -0.783, "largest_force_left_eV_per_angstrom": 0.088, "dopants": {"Na": {"effective_coordination_number": 4.39, "oxygen_bond_angstrom": 2.362, "share_of_its_oxygens_on_Si": 0.12, "share_of_its_oxygens_on_Hf": 0.92}, "Ta": {"effective_coordination_number": 4.65, "oxygen_bond_angstrom": 1.923, "share_of_its_oxygens_on_Si": 0.1, "share_of_its_oxygens_on_Hf": 0.8}}, "Si_O_Si_bridges": 46, "oxygens_on_one_Si": 4, "O_O_bonds": 0}, "structure_from_the_learned_potentials": {"cell_angstrom": [10.5, 10.5, 29.0], "elements": "O O O O O O O O O Si O O Si Si O Si Si Si O O O O O O O Si O O O O O Si O O O O O O O O O O Si Si Si O Si O O O Si O O O Si Si O O Si Si Si O Si O Si Si O O Si O Si Si O Hf O O O O O O O Hf Hf O O O Hf Hf O Hf O O O Hf Hf O Hf O O O Hf O O O O O O Hf O O O O Hf O O Hf O Hf Hf O O O O Hf O Hf O O O O O Hf O Hf Hf O Hf Hf O Hf O Hf O O Na O O Na Na Ta O Na Ta O Na O O O Na O", "tags": "1001000100101011101011011101100011011110001100100000001011101111101100002221211212211121211222111111121212112122211111221221121112222212212221221111111111111111", "positions_angstrom": [[3.993, 0.909, 9.993], [7.977, 2.748, 7.085], [0.426, 9.484, 7.667], [3.277, 0.025, 12.42], [2.584, 2.646, 5.957], [4.185, 0.449, 6.418], [9.515, 9.741, 5.48], [1.687, 5.876, 10.13], [2.039, 4.202, 7.983], [7.746, 1.691, 8.28], [0.727, 10.054, 13.1], [6.371, 1.012, 7.823], [2.484, 1.42, 9.687], [0.568, 9.525, 6.041], [6.791, 2.871, 12.147], [5.44, 5.517, 9.759], [1.344, 6.016, 11.711], [9.56, 9.828, 8.455], [7.136, 9.29, 10.174], [1.297, 8.131, 5.543], [8.481, 6.258, 10.285], [1.459, 0.544, 10.612], [8.597, 4.931, 5.843], [8.776, 8.228, 12.048], [7.422, 1.998, 9.852], [2.554, 3.198, 12.013], [0.085, 3.268, 6.455], [7.703, 6.01, 12.756], [5.917, 7.054, 9.737], [8.351, 9.051, 7.699], [9.152, 0.88, 8.285], [5.559, 10.349, 7.076], [4.096, 3.053, 12.527], [9.724, 7.448, 17.886], [2.138, 6.81, 7.719], [2.436, 2.916, 10.395], [9.702, 9.443, 10.0], [5.8, 0.596, 11.811], [1.975, 4.653, 12.421], [9.245, 4.48, 8.427], [2.243, 1.184, 8.109], [7.773, 6.522, 7.794], [8.842, 6.606, 11.811], [4.399, 0.001, 11.271], [9.147, 3.828, 6.919], [1.614, 5.299, 5.66], [5.51, 3.85, 12.428], [8.038, 7.598, 5.458], [1.598, 0.23, 5.707], [6.657, 4.666, 9.054], [1.607, 3.85, 6.465], [4.051, 5.562, 8.977], [10.165, 6.702, 6.823], [6.602, 9.758, 5.936], [7.099, 1.489, 11.356], [1.216, 6.734, 6.384], [1.69, 2.037, 12.787], [7.331, 6.15, 15.44], [5.735, 8.635, 9.679], [2.69, 1.112, 6.54], [7.321, 5.254, 14.118], [1.741, 7.356, 12.466], [8.484, 9.477, 11.061], [4.626, 8.98, 10.809], [1.692, 0.458, 12.243], [8.066, 5.465, 8.975], [5.275, 4.941, 11.255], [8.31, 0.446, 11.782], [8.619, 6.443, 6.421], [5.19, 9.317, 8.308], [2.451, 5.576, 8.731], [8.099, 9.102, 6.087], [5.603, 3.892, 21.725], [4.134, 7.393, 23.112], [2.838, 2.146, 23.487], [9.466, 5.387, 19.372], [5.28, 9.142, 23.538], [4.186, 5.455, 19.257], [1.789, 7.34, 17.907], [8.133, 3.894, 21.535], [4.414, 7.428, 17.505], [6.72, 5.642, 22.016], [1.469, 2.146, 22.012], [1.784, 2.104, 19.961], [9.249, 2.279, 19.075], [1.944, 0.222, 17.706], [1.47, 9.144, 22.01], [1.095, 8.272, 14.184], [0.031, 2.142, 23.539], [2.996, 0.48, 19.388], [6.86, 2.179, 19.929], [2.839, 9.147, 23.485], [2.837, 5.648, 23.486], [4.133, 0.392, 23.115], [8.075, 3.832, 19.419], [2.544, 9.414, 15.053], [3.06, 3.782, 19.389], [4.936, 7.726, 14.45], [1.855, 4.108, 17.862], [4.079, 2.112, 18.809], [8.686, 7.55, 16.011], [2.884, 7.394, 21.528], [2.266, 6.911, 15.209], [5.278, 5.642, 23.538], [4.262, 9.24, 19.364], [8.088, 5.645, 23.492], [7.087, 0.21, 17.798], [5.762, 9.041, 17.99], [0.353, 3.895, 21.726], [7.225, 9.087, 19.867], [0.354, 7.395, 21.725], [0.032, 9.144, 23.538], [9.384, 7.394, 23.118], [10.386, 9.367, 16.003], [7.168, 7.552, 17.728], [3.241, 7.209, 19.332], [10.247, 5.848, 12.02], [0.73, 9.147, 17.925], [4.132, 3.892, 23.116], [8.134, 0.394, 21.533], [9.561, 10.243, 18.307], [8.09, 2.146, 23.493], [8.135, 7.393, 21.534], [8.703, 0.217, 16.39], [7.811, 9.219, 15.456], [6.721, 2.144, 22.018], [1.575, 9.207, 19.852], [8.452, 4.081, 14.376], [6.974, 5.666, 19.853], [2.883, 0.394, 21.529], [5.605, 0.394, 21.726], [9.386, 0.393, 23.116], [0.355, 0.394, 21.722], [1.469, 5.646, 22.012], [0.566, 5.638, 18.144], [5.28, 2.143, 23.542], [6.721, 9.144, 22.015], [8.134, 0.61, 19.482], [5.607, 7.393, 21.725], [9.383, 3.893, 23.119], [8.089, 9.146, 23.491], [8.211, 7.175, 19.402], [2.881, 3.894, 21.531], [0.031, 5.644, 23.54], [5.972, 9.74, 14.254], [5.868, 4.557, 13.843], [1.695, 5.712, 19.913], [0.713, 5.129, 14.627], [5.728, 1.928, 17.219], [8.691, 3.303, 16.081], [10.011, 1.894, 16.121], [5.852, 5.655, 17.471], [3.753, 8.076, 15.707], [9.993, 7.097, 14.628], [0.655, 2.159, 18.034], [7.435, 3.828, 17.463], [9.978, 4.683, 16.646], [4.873, 9.725, 16.404], [1.482, 0.822, 15.347], [7.549, 1.759, 15.706]]}, "structure_after_r2SCAN": {"cell_angstrom": [10.5, 10.5, 29.0], "elements": "O O O O O O O O O Si O O Si Si O Si Si Si O O O O O O O Si O O O O O Si O O O O O O O O O O Si Si Si O Si O O O Si O O O Si Si O O Si Si Si O Si O Si Si O O Si O Si Si O Hf O O O O O O O Hf Hf O O O Hf Hf O Hf O O O Hf Hf O Hf O O O Hf O O O O O O Hf O O O O Hf O O Hf O Hf Hf O O O O Hf O Hf O O O O O Hf O Hf Hf O Hf Hf O Hf O Hf O O Na O O Na Na Ta O Na Ta O Na O O O Na O", "tags": "1001000100101011101011011101100011011110001100100000001011101111101100002221211212211121211222111111121212112122211111221221121112222212212221221111111111111111", "positions_angstrom": [[4.006, 0.896, 9.966], [7.977, 2.748, 7.085], [0.426, 9.484, 7.667], [3.292, 0.076, 12.393], [2.584, 2.646, 5.957], [4.185, 0.449, 6.418], [9.515, 9.741, 5.48], [1.694, 5.878, 10.12], [2.039, 4.202, 7.983], [7.746, 1.691, 8.28], [0.799, 10.063, 13.138], [6.371, 1.012, 7.823], [2.501, 1.428, 9.686], [0.568, 9.525, 6.041], [6.813, 2.878, 12.135], [5.442, 5.522, 9.76], [1.392, 6.042, 11.704], [9.56, 9.828, 8.455], [7.136, 9.3, 10.166], [1.297, 8.131, 5.543], [8.488, 6.268, 10.272], [1.456, 0.577, 10.615], [8.597, 4.931, 5.843], [8.758, 8.22, 12.047], [7.437, 2.006, 9.847], [2.589, 3.214, 12.008], [0.085, 3.268, 6.455], [7.79, 5.934, 12.744], [5.915, 7.058, 9.73], [8.351, 9.051, 7.699], [9.152, 0.88, 8.285], [5.559, 10.349, 7.076], [4.122, 3.078, 12.557], [9.982, 7.337, 17.87], [2.138, 6.81, 7.719], [2.491, 2.928, 10.391], [9.7, 9.436, 9.999], [5.814, 0.613, 11.792], [2.024, 4.677, 12.413], [9.245, 4.48, 8.427], [2.243, 1.184, 8.109], [7.773, 6.522, 7.794], [8.878, 6.604, 11.793], [4.416, 0.01, 11.26], [9.147, 3.828, 6.919], [1.614, 5.299, 5.66], [5.542, 3.863, 12.434], [8.038, 7.598, 5.458], [1.598, 0.23, 5.707], [6.657, 4.666, 9.054], [1.607, 3.85, 6.465], [4.051, 5.562, 8.977], [10.165, 6.702, 6.823], [6.602, 9.758, 5.936], [7.117, 1.494, 11.349], [1.216, 6.734, 6.384], [1.707, 2.071, 12.781], [7.527, 6.068, 15.42], [5.735, 8.638, 9.683], [2.69, 1.112, 6.54], [7.438, 5.167, 14.104], [1.846, 7.368, 12.445], [8.481, 9.471, 11.06], [4.631, 8.984, 10.813], [1.71, 0.492, 12.244], [8.066, 5.465, 8.975], [5.294, 4.952, 11.262], [8.316, 0.441, 11.787], [8.619, 6.443, 6.421], [5.19, 9.317, 8.308], [2.451, 5.576, 8.731], [8.099, 9.102, 6.087], [5.889, 3.76, 21.685], [4.419, 7.26, 23.072], [3.123, 2.013, 23.447], [9.704, 5.248, 19.319], [5.566, 9.01, 23.498], [4.42, 5.369, 19.176], [2.035, 7.197, 17.856], [8.418, 3.761, 21.495], [4.664, 7.408, 17.429], [7.005, 5.51, 21.976], [1.754, 2.013, 21.972], [2.061, 1.982, 19.916], [9.499, 2.177, 18.984], [2.242, 0.09, 17.677], [1.756, 9.012, 21.97], [1.326, 8.292, 14.205], [0.317, 2.01, 23.499], [3.29, 0.381, 19.349], [7.137, 2.043, 19.893], [3.124, 9.015, 23.445], [3.122, 5.516, 23.446], [4.419, 0.26, 23.075], [8.3, 3.698, 19.367], [2.855, 9.461, 14.943], [3.312, 3.676, 19.338], [5.256, 7.839, 14.342], [2.097, 3.985, 17.807], [4.347, 2.015, 18.757], [8.93, 7.402, 15.993], [3.169, 7.262, 21.488], [2.58, 6.965, 15.166], [5.564, 5.509, 23.497], [4.548, 9.144, 19.35], [8.373, 5.513, 23.451], [7.395, 0.093, 17.767], [6.047, 8.941, 17.984], [0.639, 3.762, 21.686], [7.482, 8.963, 19.825], [0.64, 7.262, 21.684], [0.317, 9.012, 23.498], [9.67, 7.261, 23.078], [10.742, 9.296, 15.978], [7.42, 7.427, 17.704], [3.486, 7.127, 19.275], [10.301, 5.896, 11.977], [1.011, 9.026, 17.903], [4.418, 3.759, 23.076], [8.419, 0.262, 21.493], [9.87, 10.136, 18.291], [8.375, 2.013, 23.452], [8.42, 7.26, 21.493], [9.01, 0.123, 16.359], [8.146, 9.109, 15.437], [7.006, 2.012, 21.977], [1.883, 9.041, 19.809], [8.536, 3.962, 14.328], [7.22, 5.536, 19.81], [3.168, 0.262, 21.489], [5.891, 0.262, 21.685], [9.671, 0.26, 23.076], [0.64, 0.262, 21.681], [1.754, 5.513, 21.972], [0.811, 5.516, 18.122], [5.565, 2.01, 23.502], [7.007, 9.011, 21.975], [8.422, 0.492, 19.445], [5.893, 7.26, 21.684], [9.669, 3.761, 23.079], [8.374, 9.014, 23.45], [8.462, 7.034, 19.367], [3.166, 3.762, 21.491], [0.316, 5.512, 23.5], [6.345, 9.836, 14.268], [5.944, 4.541, 13.857], [1.947, 5.578, 19.871], [1.166, 5.141, 14.703], [5.936, 1.704, 17.067], [8.926, 3.212, 16.019], [10.274, 1.816, 16.072], [6.064, 5.552, 17.438], [4.072, 8.152, 15.609], [10.278, 7.014, 14.642], [0.927, 2.03, 17.989], [7.681, 3.724, 17.401], [10.209, 4.605, 16.569], [5.185, 9.742, 16.413], [1.744, 0.804, 15.369], [7.82, 1.616, 15.659]]}, "run_times": ["melt and quench of 2 cells with the learned potential PET-MAD, 64 runs (160 atoms): 1,994 to 6,026 s each on 4 vCPUs (AMD EPYC, Intel Xeon).", "r²SCAN relaxation, 127 runs (160 atoms): 106 to 1,113 s each on 16 vCPUs (AMD EPYC, Intel Xeon).", "HSE06 single point, 4 runs (160 atoms): 590 to 739 s each on 16 vCPUs (AMD EPYC, Intel Xeon)."]}